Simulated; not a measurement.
{"material": "ZrO2 with Al on 6.25% of the cation sites and compensating vacancies on 1.56% of the O sites, as a (001) film at -3% biaxial strain", "series": ["Fluorite oxides with 2 Al on cation sites and 1 anion vacancy, in a cell of 32 formula units, as a (001) film at -3% strain: the host changes", "ZrO2 with 2 Al on cation sites and 1 anion vacancy, in a cell of 32 formula units, as a (001) film: the strain changes", "ZrO2 with 2 X on cation sites and 1 anion vacancy, in a cell of 32 formula units, as a (001) film at -3% strain: the element X changes"], "method": "Plane-wave PAW DFT in our DFT code, with static nuclei, in a neutral periodic cell of 32 formula units, Zr30Al2O63. Structures were searched with the learned potential PET-MAD, which also proposed the steps, and relaxed on r²SCAN+rVV10's forces at the k-point (¼, ¼, ¼). Values in r²SCAN, PBEsol and LDA are each relaxed again in that functional, on its own lattice, and HSE06's are single points on the r²SCAN+rVV10 structures. Energies, gaps and charges are taken on four k-points that include Γ, after a search for lower electronic states, which also tries spin in the main method, and in the others if the gap is narrow. A gap is between the last filled and the first empty level there, a defect's included. The smooth cutoff is centred at 570 eV, or 510 eV in HSE06. The film is a bulk cell with no surfaces, whose plane is held at this strain from the same composition's stress-free polar phase (positive is tensile). It can stretch and shear out of that plane. The polar phase's long axis is a, its polar and spacer layers alternate along b, and its polar axis is c. Space groups are those of the pure oxides. The starting state was tested for a plateau by relaxing its atoms further, towards 0.001 eV/Å, and then its cell if they moved, and any fall of over 0.5 meV per formula unit was kept. The reversed states and any minimum on a route weren't tested so. The cations are in one fixed quasi-random arrangement. Coordinations are Hoppe's effective ones, with their weighted bond lengths. The dopants' and vacancies' sites aren't searched again in the reversed state, so it can differ in energy. Uniform reversal is a climbing elastic band on which the rows of anions along c are held in step, as is the ions' net shift along a and b. The atoms are otherwise free. A barrier is its top over the starting state. That top wasn't tested for a second unstable direction, so a lower way may lie beside it. The polarisation is half the charge that a reversal moves along c, by Berry phases. Those phases, and the images' and the reversed state's energies, are at (¼, ¼, ¼). The steepest slope is the field along c at which the band's own path would run downhill throughout. Nothing is relaxed in a field, so it only estimates the intrinsic coercive field. Real films switch by nuclei and moving walls, at lower fields. The free path holds no atoms, and its barrier depends on the cell's size. It was searched with PET-MAD, on which its way between the saddles rests. The other methods have only the saddle that is highest in the main one.", "known_errors": ["The checks against measurements give mean differences, for r²SCAN+rVV10 unless another method is named. Our marks were set beforehand. A value's is in brackets, and changes between compositions or stresses have to be within 50% of their size, with 80% going the right way.", "The polarisation by the tetragonal route, against spontaneous ones inferred from Y-doped HfO2 films: 12% off on 3 values (mark 20%). This met our marks.", "That polarisation, against √3 times the remanent one of (111) HfO2 films with Ce, Y or Zr: 2.1 times as large on 5 values (mark 20%); the changes are 46% off; 2 of 2 go the right way. This missed our marks. A remanent value counts only the part of a film that is polar and switches.", "The steepest slope of a uniform reversal's energy against its polarisation, on the route where it's least, against the coercive fields along c of (111) HfO2 films with Ce, Y or Zr: 7.7 times as large on 5 values (mark 50%). This missed our marks. Films switch by nuclei and moving walls.", "Barriers have no measured values. Other dopants weren't checked, nor the effects of vacancies or strain.", "VASP's r²SCAN+rVV10 differs by 4% on 22 barriers (of 74 meV per formula unit on average).", "In undoped crystals, on 24 barriers (of 106 meV per formula unit on average), the differences from the RPA are 5% for r²SCAN+rVV10, 7% for r²SCAN, 5% for PBEsol, 9% for LDA and 12% for HSE06.", "The free path is searched twice, the second time harder, and the lower sound one is kept. ", "Our DFT code warns that the Berry phases' mesh is coarse, but 2×2×4 k-points changed 15 polarisations by 0.3% at most.", "Another quasi-random arrangement of the dopants changed 48 uniform barriers by 11% on average, and 37 meV per formula unit at most."], "starting_state": {"r²SCAN+rVV10": {"a_b_c_A": [5.099, 4.892, 5.166], "angles_deg": [90.5, 90.7, 90.0], "volume_per_cation_site_A3": 32.22, "by_element": {"Al": {"coordination": 5.3, "bond_A": 1.904, "bader_charge_e": 2.6}, "Zr": {"coordination": 6.7, "bond_A": 2.12, "bader_charge_e": 2.68}, "O": {"coordination": 3.3, "bond_A": 2.102, "bader_charge_e": -1.36}}, "mean_anion_shifts_from_fluorite_A": {"tetragonal_along_a": 0.323, "polar_along_c": 0.253, "antipolar_along_c": 0.256}, "mean_stress_in_the_plane_GPa": -13.9}, "gap_eV": {"r²SCAN+rVV10": 4.07, "HSE06": 5.2}}, "uniform_reversal": {"by the tetragonal structure": {"motion": "The threefold oxygens go back through their fluorite sites, and the same layers end polar.", "polarisation_uC_per_cm2": {"r²SCAN+rVV10": 53.0, "r²SCAN": 52.0, "PBEsol": 53.7, "LDA": 52.6}, "steepest_slope_as_a_field_there_and_back_MV_per_cm": {"r²SCAN+rVV10": [10.0, 7.9], "r²SCAN": [8.8, 7.1], "PBEsol": [9.5, 6.4], "LDA": [12.2, 7.8]}, "r²SCAN+rVV10": {"band": "It began as a straight one by the undistorted tetragonal structure, since a band by way of the relaxed tetragonal minimum was higher.", "anions'_mean_travel_against_the_cations_A": 0.518, "effective_charge_of_an_anion_over_that_travel_e": -2.09, "images": {"charge_switched_uC_per_cm2": [0.0, 7.1, 14.6, 23.5, 33.8, 44.0, 53.4, 66.1, 77.2, 86.9, 94.0, 99.8, 106.0], "largest_force_left_eV_per_A": 0.04}}, "top": {"r²SCAN+rVV10": {"a_b_c_A": [5.099, 4.892, 5.172], "angles_deg": [89.5, 90.0, 90.0], "volume_per_cation_site_A3": 32.25, "by_element": {"Al": {"coordination": 5.8, "bond_A": 1.955, "bader_charge_e": 2.6}, "Zr": {"coordination": 6.5, "bond_A": 2.113, "bader_charge_e": 2.68}, "O": {"coordination": 3.3, "bond_A": 2.101, "bader_charge_e": -1.36}}, "mean_anion_shifts_from_fluorite_A": {"tetragonal_along_a": 0.293, "polar_along_c": -0.166, "antipolar_along_c": -0.164}, "mean_stress_in_the_plane_GPa": -15.2}, "gap_eV": {"r²SCAN+rVV10": 4.1, "HSE06": 5.22}}}, "with the layers changing roles": {"motion": "The spacer layers turn polar as the polar ones turn into spacers. Halfway is the Pbcn structure, or the tetragonal one where the antipolar shift vanishes.", "no_band_to_a_reversed_state": "In r²SCAN+rVV10 the reversed state relaxed to a structure nearer to the tetragonal phase. It ended 0.16 Å rms from the pure tetragonal phase, with 0 atoms over 0.7 Å from its sites, and 12% of the way to the polar phase."}, "across the cation planes": {"motion": "The threefold oxygens go on through a plane of cations, by the Pbcm structure. That moves charge the opposite way to the other two routes.", "polarisation_uC_per_cm2": {"r²SCAN+rVV10": 65.7, "r²SCAN": 66.3, "PBEsol": 65.9, "LDA": 67.6}, "steepest_slope_as_a_field_there_and_back_MV_per_cm": {"r²SCAN+rVV10": [14.5, 10.4], "r²SCAN": [15.3, 11.2], "PBEsol": [14.1, 10.8], "LDA": [14.7, 11.4]}, "r²SCAN+rVV10": {"anions'_mean_travel_against_the_cations_A": 0.69, "effective_charge_of_an_anion_over_that_travel_e": -1.95, "images": {"charge_switched_uC_per_cm2": [0.0, 8.3, 18.7, 48.9, 74.4, 86.3, 98.9, 111.6, 122.9, 131.5], "largest_force_left_eV_per_A": 0.07}}, "top": {"r²SCAN+rVV10": {"a_b_c_A": [5.099, 4.892, 5.152], "angles_deg": [89.7, 89.8, 90.0], "volume_per_cation_site_A3": 32.13, "by_element": {"Al": {"coordination": 5.2, "bond_A": 1.911, "bader_charge_e": 2.59}, "Zr": {"coordination": 6.2, "bond_A": 2.115, "bader_charge_e": 2.67}, "O": {"coordination": 3.1, "bond_A": 2.087, "bader_charge_e": -1.35}}, "mean_anion_shifts_from_fluorite_A": {"tetragonal_along_a": 0.381, "polar_along_c": 0.644, "antipolar_along_c": 0.64}, "mean_stress_in_the_plane_GPa": -8.6}, "gap_eV": {"r²SCAN+rVV10": 3.82, "HSE06": 4.96}}}}, "easiest_uniform_route": {"r²SCAN+rVV10": "by the tetragonal structure", "r²SCAN": "by the tetragonal structure", "PBEsol": "by the tetragonal structure", "HSE06": "by the tetragonal structure"}, "r²SCAN+rVV10_structure_at_the_top_by_the_tetragonal_structure": {"cell_A": [[10.198, 0.0, 0.0], [0.0, 9.785, 0.0], [0.001, 0.098, 10.343]], "fractional_positions": {"Al": "0.9795 0.9931 0.0246; 0.2813 0.4959 0.2695", "Zr": "0.9952 0.0101 0.5313; 0.0126 0.2484 0.2696; 0.0178 0.2359 0.7855; 0.9920 0.5059 0.0260; 0.9879 0.5034 0.5222; 0.0076 0.7507 0.2712; 0.9922 0.7426 0.7674; 0.2635 0.0101 0.2789; 0.2632 0.0133 0.7587; 0.2410 0.2347 0.0303; 0.2379 0.2617 0.5129; 0.2577 0.5092 0.7787; 0.2421 0.7317 0.0464; 0.2351 0.7396 0.5218; 0.4868 0.9981 0.0238; 0.4918 0.0056 0.5265; 0.5110 0.2434 0.2770; 0.5145 0.2399 0.7806; 0.4883 0.4995 0.0297; 0.4828 0.5070 0.5273; 0.5069 0.7436 0.2769; 0.5104 0.7382 0.7817; 0.7679 0.0065 0.2819; 0.7682 0.0047 0.7847; 0.7453 0.2338 0.0343; 0.7376 0.2424 0.5293; 0.7594 0.5040 0.2777; 0.7584 0.4988 0.7783; 0.7431 0.7434 0.0296; 0.7350 0.7420 0.5276", "O": "0.1438 0.1094 0.1523; 0.1124 0.1233 0.3983; 0.1418 0.1262 0.6412; 0.1144 0.0804 0.8992; 0.0780 0.3441 0.1042; 0.1696 0.3801 0.3605; 0.0772 0.3574 0.6231; 0.1730 0.3503 0.8707; 0.1462 0.5993 0.1659; 0.0919 0.6361 0.4111; 0.1313 0.6164 0.6512; 0.1136 0.6401 0.8999; 0.0821 0.8542 0.0954; 0.1641 0.8650 0.3708; 0.0996 0.8762 0.6576; 0.3945 0.1333 0.1455; 0.3633 0.1436 0.3986; 0.3892 0.1422 0.6493; 0.3651 0.1387 0.8952; 0.3282 0.3910 0.1244; 0.4169 0.3998 0.3639; 0.3234 0.4076 0.6164; 0.4246 0.4010 0.8612; 0.3883 0.6257 0.1600; 0.3466 0.6318 0.3977; 0.3831 0.6462 0.6541; 0.3596 0.6342 0.9107; 0.3359 0.8883 0.1274; 0.4223 0.8985 0.3672; 0.3304 0.9042 0.6029; 0.3874 0.8844 0.8689; 0.6410 0.1022 0.1501; 0.6137 0.1106 0.3981; 0.6423 0.1060 0.6518; 0.6156 0.1032 0.9011; 0.5846 0.3469 0.1173; 0.6668 0.3519 0.3697; 0.5732 0.3485 0.6163; 0.6766 0.3416 0.8699; 0.6396 0.6072 0.1472; 0.6045 0.6117 0.3994; 0.6328 0.6076 0.6500; 0.6108 0.6045 0.8988; 0.5808 0.8461 0.1142; 0.6688 0.8530 0.3694; 0.5810 0.8518 0.6225; 0.6620 0.8524 0.8709; 0.8974 0.1278 0.1533; 0.8649 0.1389 0.4094; 0.8915 0.1358 0.6598; 0.8720 0.1317 0.9119; 0.8356 0.3925 0.1214; 0.9170 0.3960 0.3679; 0.8240 0.3975 0.6160; 0.9264 0.3992 0.8647; 0.8918 0.6353 0.1490; 0.8511 0.6404 0.3967; 0.8816 0.6336 0.6483; 0.8569 0.6340 0.9001; 0.8389 0.8929 0.1245; 0.9204 0.8968 0.3795; 0.8434 0.8861 0.6311; 0.9235 0.8913 0.8831"}}, "run_times": ["tighter r²SCAN+rVV10 relaxations of the phases in our DFT code, 6 runs (95 atoms): 43 to 79 s each on 8 vCPUs (AMD EPYC, Intel Xeon).", "one route's r²SCAN+rVV10 relaxations and elastic bands in our DFT code, with starts and steps from PET-MAD, 4 runs (95 atoms): 596 to 1,386 s each on 8 vCPUs (AMD EPYC, Intel Xeon).", "a search for paths with PET-MAD, and its r²SCAN+rVV10 saddles in our DFT code, 2 runs (95 atoms): 828 to 1,032 s each on 16 vCPUs (AMD EPYC, Intel Xeon).", "r²SCAN+rVV10 single points in our DFT code, with a search for lower electronic states and Bader charges (95 atoms): 2,830 s on 8 vCPUs (Intel Xeon).", "the phases, bands and saddle relaxed again in r²SCAN, in our DFT code, with steps from PET-MAD (95 atoms): 1,309 s on 8 vCPUs (AMD EPYC).", "tighter r²SCAN relaxations of the phases in our DFT code (95 atoms): 169 s on 8 vCPUs (AMD EPYC).", "r²SCAN single points in our DFT code, with a search for lower electronic states (95 atoms): 543 s on 8 vCPUs (Intel Xeon).", "the phases, bands and saddle relaxed again in PBEsol, in our DFT code, with steps from PET-MAD (95 atoms): 1,126 s on 8 vCPUs (Intel Xeon).", "tighter PBEsol relaxations of the phases in our DFT code (95 atoms): 289 s on 8 vCPUs (Intel Xeon).", "PBEsol single points in our DFT code, with a search for lower electronic states (95 atoms): 280 s on 8 vCPUs (Intel Xeon).", "the phases, bands and saddle relaxed again in LDA, in our DFT code, with steps from PET-MAD (95 atoms): 2,318 s on 8 vCPUs (Intel Xeon).", "tighter LDA relaxations of the phases in our DFT code (95 atoms): 105 s on 8 vCPUs (AMD EPYC).", "LDA single points in our DFT code, with a search for lower electronic states (95 atoms): 135 s on 8 vCPUs (AMD EPYC).", "HSE06 single points in our DFT code, with a search for lower electronic states (95 atoms): 51 s on one H100.", "r²SCAN+rVV10 single points in our DFT code, with a search for lower electronic states and Berry phases (95 atoms): 971 s on 8 vCPUs (AMD EPYC).", "r²SCAN single points in our DFT code, with a search for lower electronic states and Berry phases (95 atoms): 959 s on 8 vCPUs (Intel Xeon).", "PBEsol single points in our DFT code, with a search for lower electronic states and Berry phases (95 atoms): 255 s on 8 vCPUs (Intel Xeon).", "LDA single points in our DFT code, with a search for lower electronic states and Berry phases (95 atoms): 347 s on 8 vCPUs (AMD EPYC)."]}